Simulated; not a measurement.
{"formula": "K2ThI4Br2", "space_group": "C2/m", "property": "effective masses", "method": {"name": "r²SCAN+rVV10 without spin–orbit coupling or phonons, as the bare bands' conductivity masses, averaged over each edge's carriers at 300 K", "program": "The DFT code and BoltzTraP2 26.3.1"}, "notes": ["A carrier's mass is the harmonic mean over directions.", "The distance to the next band is the least at one k-point, among the states within 0.1 eV of the edge.", "A density-of-states mass gives the effective density of states at 300 K, and can lie under the conductivity mass where a band isn't parabolic.", "In reality an actinide's 5f bands are much changed by spin–orbit coupling and by correlation, which are left out, so the figures for any edge that is made of them are only a rough guide.", "Coordinates of k are in the reciprocal axes of the conventional cell.", "The remaining notes are on the crystal's structure and ground state.", "The gap of a halide in r²SCAN+rVV10 is typically 25 to 35% too narrow, by our tests.", "With spin–orbit coupling a gap in r²SCAN+rVV10 is usually too narrow, so it needn't be nearer the real one than the gap without."], "caution": "Some of these results are doubtful; see the notes after them.", "structure": {"cell": {"a": 13.592, "b": 8.331, "c": 8.24, "beta": 126.44}, "sites": [["K", "4i", 0.2444, 0, 0.7488], ["Th", "2a", 0, 0, 0], ["I", "8j", 0.0516, 0.2581, 0.3076], ["Br", "4i", 0.2484, 0, 0.1509]], "relaxed_in": "r²SCAN+rVV10", "starting_structure": "a calculated one, made by putting other elements into a structure from the Materials Project or the Crystallography Open Database and relaxing it with the learned potential PET-OMat"}, "values": {"electron_mass_mₑ": 12, "electron_masses_by_direction_mₑ": {"along b": 9.4, "at 16° from the normal to the ab plane": 11, "at 16° from a": 22}, "electron_density_of_states_mass_mₑ": 8.6, "effective_density_of_conduction_states_at_300_K_per_cm3": 6.3e+20, "conduction_bottom_at": "near k = (0.16, 0, 0.09)", "distance_to_the_next_conduction_band_eV": 0.0, "hole_mass_mₑ": 1.4, "hole_masses_by_direction_mₑ": {"along b": 0.7, "along c": 1.4, "normal to the bc plane": 16}, "hole_density_of_states_mass_mₑ": 2.5, "effective_density_of_valence_states_at_300_K_per_cm3": 9.7e+19, "valence_top_at": "Γ", "distance_to_the_next_valence_band_eV": 0.11}, "ground_state": {"method": "r²SCAN+rVV10", "program": "dft", "energy_above_hull_meV_per_atom": 28, "magnetic_order": "none"}, "notes_on_the_results": {"notes": ["HSE06 puts the conduction bottom at Γ, so the electrons' masses may differ from these.", "With spin–orbit coupling the valence top is at a point near k = (0.42, 0, 0), so the holes' masses may differ from these."], "on_the_method": {"known_error": "We have no test on bands as narrow as its electrons', whose masses depend strongly on the functional, and whose real carriers often hop as small polarons."}}, "run_times": {"this_property": ["r²SCAN+rVV10 single point with band energies, 5 runs (9 atoms, 3×3×3 k-mesh): from 7 s (bands at 44 k-points) to 31 s (bands at 320 k-points) on 16 vCPUs (Intel Xeon), summing to 90 s.", "r²SCAN+rVV10 single point with band energies (9 atoms, 3×3×3 k-mesh, bands at 1 k-point): 10 s on 4 vCPUs (Intel Xeon).", "BoltzTraP2, band interpolation and Boltzmann transport (9 atoms, 14 bands, 539 irreducible k-points): 9 s on 4 vCPUs (Intel Xeon).", "Together these used 25 vCPU-minutes."]}}